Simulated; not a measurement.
{"formula": "W2TeSe3", "space_group": "P3m1", "property": "dielectric response", "method": {"name": "r²SCAN perturbation theory for the field, and r²SCAN+rVV10 finite displacements for the vibrations, at 0 K", "program": "dft", "known_error": "In our tests against measurements, in r²SCAN, electronic permittivities over 5, in transition metals' compounds, were typically 16% too high (12 crystals), and static ones under 20 in those compounds were 13% off (10, mostly measured at room temperature)."}, "notes": ["In our tests on crystals that have gaps under 1.5 eV and no Pb or Bi, the electronic permittivity was up to 40% off.", "The indices and the reflectance, at normal incidence, hold well below the gap and above the vibrations, and the polarisability is by Clausius and Mossotti's relation. A single permittivity is a mean over directions, and the single index and the reflectance follow from the mean electronic permittivity. The principal indices are listed lowest first, and the birefringence is their spread.", "Tensors have x along a and y in the plane of a and b, and a Born tensor is that of the atom at its site's listed position, with a row for each direction of the field. An element's sites are numbered in the structure's order.", "The listed frequencies are harmonic, at Γ and transverse, with each degenerate set given once. Stability away from Γ wasn't calculated.", "The static permittivity is for a cell that keeps its shape, so it leaves out any part from a piezoelectric strain.", "The values leave out spin–orbit coupling.", "The remaining notes are on the crystal's structure and ground state.", "Without spin–orbit coupling, a narrow gap in r²SCAN+rVV10 of a compound of Sb, Te, Hg or Tl can be too wide as well as too narrow."], "caution": "Some of these results are doubtful; see the notes after them.", "structure": {"cell": {"a": 3.356, "c": 13.418}, "sites": [["W", "1a", 0, 0, 0], ["W", "1b", "1/3", "2/3", 0.4844], ["Te", "1a", 0, 0, 0.6248], ["Se", "1a", 0, 0, 0.3627], ["Se", "1b", "1/3", "2/3", 0.1227], ["Se", "1b", "1/3", "2/3", 0.8774]], "relaxed_in": "r²SCAN+rVV10", "starting_structure": "a calculated one from the Alexandria database"}, "values": {"static_permittivity": 12.9, "electronic_permittivity": 12.6, "ionic_permittivity": 0.33, "refractive_index": 3.55, "principal_refractive_indices": [2.606, 3.936, 3.936], "birefringence": 1.33, "reflectance_below_the_gap": 0.314, "electronic_polarisability_Å3_per_formula_unit": 24.8, "static_permittivity_tensor": [[16.0, 0, 0], [0, 16.0, 0], [0, 0, 6.85]], "electronic_permittivity_tensor": [[15.5, 0, 0], [0, 15.5, 0], [0, 0, 6.79]], "born_charges_e": [{"site": "W1", "mean": -0.91, "tensor": [[-1.02, 0, 0], [0, -1.02, 0], [0, 0, -0.69]]}, {"site": "W2", "mean": -1.53, "tensor": [[-1.93, 0, 0], [0, -1.93, 0], [0, 0, -0.74]]}, {"site": "Te", "mean": 1.11, "tensor": [[1.42, 0, 0], [0, 1.42, 0], [0, 0, 0.49]]}, {"site": "Se1", "mean": 0.41, "tensor": [[0.51, 0, 0], [0, 0.51, 0], [0, 0, 0.22]]}, {"site": "Se2", "mean": 0.5, "tensor": [[0.52, 0, 0], [0, 0.52, 0], [0, 0, 0.46]]}, {"site": "Se3", "mean": 0.42, "tensor": [[0.51, 0, 0], [0, 0.51, 0], [0, 0, 0.25]]}], "infrared_active_frequencies_cm-1": [22, 37, 143, 173, 207, 230, 243, 251, 287, 303], "permittivity_that_each_adds": [0.0, 0.0, 0.13, 0.0, 0.0, 0.14, 0.05, 0.0, 0.01, 0.01], "other_optical_frequencies_cm-1": [], "highest_polar_longitudinal_frequency_cm-1": 304}, "ground_state": {"method": "r²SCAN+rVV10", "program": "dft", "energy_above_hull_meV_per_atom": 32, "magnetic_order": "none"}, "notes_on_the_results": {"notes": ["The least direct gap is only 1.17 eV in r²SCAN+rVV10, whose gaps are usually too narrow, so the electronic permittivity and the figures that grow with it may be too large. In our tests r²SCAN's ε∞ was 7% above measurement in GaAs, but 29% in Cu₂O, whose band edge has d states.", "Of the 0.33 that the ions add to the mean permittivity, 0.14 comes from the vibration at 230 cm⁻¹ (kinetic energy 46% Se and 46% W), 0.13 from that at 143 cm⁻¹ (59% Te and 34% Se) and 0.05 from that at 243 cm⁻¹ (54% Se and 46% W). The polar vibrations' mean frequency, weighted by what each adds and taken over inverse squares, is 183 cm⁻¹.", "The lowest optical vibration's kinetic energy is 51% W, 34% Se and 15% Te, and the highest one's 54% Se and 46% W.", "The remaining notes are on the crystal's structure and ground state.", "Learned potentials relaxed some other structures of this formula and put them higher, and DFT didn't calculate them, so one may still be lower."]}, "run_times": {"this_property": ["r²SCAN+rVV10 finite-difference Γ-point phonons with their ground state (6 atoms, 225 k-points): 58 s on 16 vCPUs (Intel Xeon).", "r²SCAN DFPT permittivity and Born charges with their ground state (6 atoms, 225 k-points, further k-points of its own for the field's response): 14 s on 16 vCPUs (AMD EPYC).", "Together these used 19 vCPU-minutes."]}}